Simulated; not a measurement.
{"formula": "Na2TiCl6", "space_group": "R-3", "property": "refractive index and optical absorption", "method": {"name": "r²SCAN+rVV10 by independent particles, moved to HSE06's gap, without excitons, local fields, phonons or spin–orbit coupling", "program": "dft", "known_error": "In our tests on 54 crystals with direct gaps over 1.2 eV, it missed the refractive index measured below the gap by 3% on average, while Abbe numbers were about a quarter too high, and absorption near the edge was often only half the measured."}, "notes": ["Local fields would lower the index and the absorption most for light polarised perpendicular to its layers. In our tests on four layered semiconductors, that index less the one within the layers was 0.2 to 0.6 too high, so a large birefringence may be half the real one, and a small one many times too small or of the wrong sign.", "The onsets share the error of HSE06's gap. We have no test on such crystals, and in our tests on other compounds of early transition metals HSE06 was usually wider than the measured gap, mostly an edge of absorption, by 0.4 to 1.0 eV.", "The remaining notes are on the crystal's structure and ground state.", "The gap of a halide in r²SCAN+rVV10 is typically 25 to 35% too narrow, by our tests."], "values": {"refractive_index_at_long_wavelengths": 1.89, "electronic_permittivity": 3.58, "refractive_index_at_589_nm": 1.98, "refractive_index_at_589_nm_by_polarisation": {"across c": 1.98, "along c": 1.99}, "birefringence_at_long_wavelengths": 0.003, "birefringence_at_589_nm": 0.015, "abbe_number": 12, "onset_of_direct_absorption_at_1_per_μm_eV": 3.51, "onset_above_band_gap_eV": 0.03, "onset_of_direct_absorption_at_10_per_μm_eV": 3.68, "direct_absorption_at_589_nm_per_μm": 0, "efficiency_of_an_ideal_solar_cell_0.5_μm_thick_by_direct_absorption_percent": 1.2}, "structure": {"cell": {"a": 6.667, "c": 16.694}, "sites": [["Na", "6c", 0, 0, 0.3139], ["Ti", "3a", 0, 0, 0], ["Cl", "18f", -0.033, 0.27, 0.9184]], "relaxed_in": "r²SCAN+rVV10", "starting_structure": "a calculated one, made by putting other elements into a structure from the Materials Project or the Crystallography Open Database and relaxing it with the learned potential PET-OMat"}, "ground_state": {"method": "r²SCAN+rVV10", "program": "dft", "energy_above_hull_meV_per_atom": 15, "magnetic_order": "none"}, "notes_on_the_results": {"notes": ["Every transition is moved up by 1.01 eV, which makes the least direct gap 3.47 eV, as in HSE06. That is also its band gap.", "The transition across r²SCAN+rVV10's least direct gap, at Γ, is weak: its Kane energy 2|p|²/m is 0.31 eV, as a mean over polarisations (0.00 across c and 0.94 along c). The first transition at that point whose mean Kane energy is 1 eV or more lies 2.05 eV higher.", "Some polarisation reaches 1 per μm at 3.48 eV, and at 3.57 eV all of them do, a spread of 0.10 eV. By axis, it is first reached at 3.57 eV across c and 3.48 eV along c.", "Up to 10 eV, the mean ε₂, smoothed by 0.1 eV, has peaks of 4.4 at 3.9 eV, 4.1 at 5.8 eV and 3.9 at 7.4 eV.", "The remaining notes are on the crystal's structure and ground state.", "The crystal lies 15 meV per atom above another structure of this formula, one from Alexandria in space group P2_1/c."]}, "run_times": {"this_property": ["HSE06 single point with band energies (9 atoms, 50 k-points, bands at 2 k-points): 10 s on 16 vCPUs (AMD EPYC).", "r²SCAN+rVV10 single point with independent-particle optics (9 atoms, 98 k-points, 81 bands, k·p interpolation between the k-points): 49 s on 4 vCPUs (Intel Xeon).", "r²SCAN+rVV10 single point with independent-particle optics (9 atoms, 98 k-points, 1 k-point for the optics, 21 empty bands): 30 s on 4 vCPUs (Intel Xeon).", "Together these used 7.9 vCPU-minutes."]}}